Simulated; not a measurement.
{"series": "A free film of a compound in the phase polar orthorhombic (Pca2₁) with (001) faces, 6 layers of cations thick, in a 1×2 cell, at its crystal's own lattice, with 2 × (OH⁻ added on the polarisation's positive face and H⁺ added on its negative one) in the cell, doped with 1 × (1 Ce for the host's cation) in the cell", "what_changes": "the compound", "about": "These values are gathered from the members' own records, and the series may have further members that aren't given here. A pair of members is compared in the methods that have both. The methods disagree on it if two put it in opposite orders, each by more than any stated margin, and it's otherwise too close to tell if one is within that margin. Signs are counted likewise. A percentage is null where the mean size is within the margin. Agreement between methods doesn't show that they're right.", "quantities": [{"quantity": "the segregation energy from the middle to the top layer, in eV for each atom of the first-named dopant", "methods_and_checks": ["Single points, in VASP unless another code is named, on r²SCAN+rVV10 structures that the learned potential PET-MAD searched, at 0 K with static nuclei. One-shot HSE06 is HSE06's energy and levels on r²SCAN+rVV10's orbitals, without self-consistency. Each member is in the lowest form that was found to keep its phase and its dopants' depth, and their sites in those needn't be alike. r²SCAN+rVV10's segregation energies, against 4 estimated from annealed surfaces (Y in ZrO2 and Al2O3, Ca in MgO and Mg in Al2O3): 143% off on average (our mark is 50%), and 3 are too large in size; 4 of 4 have the right sign. This missed our marks. Their trends across dopants, and the solution energies, are unchecked. A search with twice the effort, from another seed, found a lower form, by over 0.05 eV a cell, in 3 of 35 of the dopants' depths that keep their phase. The largest gain was 1.05 eV a cell, or 70% of their mean solution energy."], "members": [{"member": "HfO2", "note": "Its record lists doubts. Its top is the polarisation's negative face.", "r²SCAN+rVV10": -1.075, "r²SCAN": -1.009, "PBEsol": -0.92, "LDA": -0.966, "one-shot HSE06": -0.863}, {"member": "ZrO2", "note": "Its top is the polarisation's negative face.", "r²SCAN+rVV10": -0.688, "r²SCAN": -0.643, "PBEsol": -0.596, "LDA": -0.649, "one-shot HSE06": -0.554}, {"member": "Hf0.5Zr0.5O2", "note": "Its top is the polarisation's negative face.", "r²SCAN+rVV10": -1.006, "r²SCAN": -0.97, "PBEsol": -0.914, "LDA": -0.976, "one-shot HSE06": -0.886}], "agreement": {"margin": 0.03, "all methods": {"on_each_member's_sign": {"agree": 3, "disagree": 0}, "on_each_pair's_order": {"agree": 2, "disagree": 0, "too_close_to_tell": 1}}, "r²SCAN against r²SCAN+rVV10": {"on_each_member's_sign": {"agree": 3, "disagree": 0}, "on_each_pair's_order": {"agree": 3, "disagree": 0}, "mean_difference": 0.049, "mean_absolute_difference_as_percent_of_the_mean_size": 5.3, "mean_absolute_difference_in_changes_between_members_as_percent_of_their_mean_size": 7.8}, "PBEsol against r²SCAN+rVV10": {"on_each_member's_sign": {"agree": 3, "disagree": 0}, "on_each_pair's_order": {"agree": 2, "disagree": 0, "too_close_to_tell": 1}, "mean_difference": 0.113, "mean_absolute_difference_as_percent_of_the_mean_size": 12.2, "mean_absolute_difference_in_changes_between_members_as_percent_of_their_mean_size": 16.3}, "LDA against r²SCAN+rVV10": {"on_each_member's_sign": {"agree": 3, "disagree": 0}, "on_each_pair's_order": {"agree": 2, "disagree": 0, "too_close_to_tell": 1}, "mean_difference": 0.0593, "mean_absolute_difference_as_percent_of_the_mean_size": 6.4, "mean_absolute_difference_in_changes_between_members_as_percent_of_their_mean_size": 20.4}, "one-shot HSE06 against r²SCAN+rVV10": {"on_each_member's_sign": {"agree": 3, "disagree": 0}, "on_each_pair's_order": {"agree": 2, "disagree": 0, "too_close_to_tell": 1}, "mean_difference": 0.155, "mean_absolute_difference_as_percent_of_the_mean_size": 16.8, "mean_absolute_difference_in_changes_between_members_as_percent_of_their_mean_size": 23.8}}}, {"quantity": "the segregation energy from the middle to the bottom layer, in eV for each atom of the first-named dopant", "methods_and_checks": ["Single points, in VASP unless another code is named, on r²SCAN+rVV10 structures that the learned potential PET-MAD searched, at 0 K with static nuclei. One-shot HSE06 is HSE06's energy and levels on r²SCAN+rVV10's orbitals, without self-consistency. Each member is in the lowest form that was found to keep its phase and its dopants' depth, and their sites in those needn't be alike. r²SCAN+rVV10's segregation energies, against 4 estimated from annealed surfaces (Y in ZrO2 and Al2O3, Ca in MgO and Mg in Al2O3): 143% off on average (our mark is 50%), and 3 are too large in size; 4 of 4 have the right sign. This missed our marks. Their trends across dopants, and the solution energies, are unchecked. A search with twice the effort, from another seed, found a lower form, by over 0.05 eV a cell, in 3 of 35 of the dopants' depths that keep their phase. The largest gain was 1.05 eV a cell, or 70% of their mean solution energy."], "members": [{"member": "HfO2", "note": "Its record lists doubts. Its top is the polarisation's negative face.", "r²SCAN+rVV10": -0.916, "r²SCAN": -0.891, "PBEsol": -0.751, "LDA": -0.678, "one-shot HSE06": -0.712}, {"member": "ZrO2", "note": "Its top is the polarisation's negative face.", "r²SCAN+rVV10": -0.599, "r²SCAN": -0.586, "PBEsol": -0.454, "LDA": -0.411, "one-shot HSE06": -0.445}, {"member": "Hf0.5Zr0.5O2", "note": "Its top is the polarisation's negative face.", "r²SCAN+rVV10": -0.808, "r²SCAN": -0.812, "PBEsol": -0.684, "LDA": -0.639, "one-shot HSE06": -0.685}], "agreement": {"margin": 0.03, "all methods": {"on_each_member's_sign": {"agree": 3, "disagree": 0}, "on_each_pair's_order": {"agree": 2, "disagree": 0, "too_close_to_tell": 1}}, "r²SCAN against r²SCAN+rVV10": {"on_each_member's_sign": {"agree": 3, "disagree": 0}, "on_each_pair's_order": {"agree": 3, "disagree": 0}, "mean_difference": 0.0113, "mean_absolute_difference_as_percent_of_the_mean_size": 1.8, "mean_absolute_difference_in_changes_between_members_as_percent_of_their_mean_size": 9.1}, "PBEsol against r²SCAN+rVV10": {"on_each_member's_sign": {"agree": 3, "disagree": 0}, "on_each_pair's_order": {"agree": 3, "disagree": 0}, "mean_difference": 0.145, "mean_absolute_difference_as_percent_of_the_mean_size": 18.7, "mean_absolute_difference_in_changes_between_members_as_percent_of_their_mean_size": 12.9}, "LDA against r²SCAN+rVV10": {"on_each_member's_sign": {"agree": 3, "disagree": 0}, "on_each_pair's_order": {"agree": 3, "disagree": 0}, "mean_difference": 0.198, "mean_absolute_difference_as_percent_of_the_mean_size": 25.6, "mean_absolute_difference_in_changes_between_members_as_percent_of_their_mean_size": 21.8}, "one-shot HSE06 against r²SCAN+rVV10": {"on_each_member's_sign": {"agree": 3, "disagree": 0}, "on_each_pair's_order": {"agree": 2, "disagree": 0, "too_close_to_tell": 1}, "mean_difference": 0.16, "mean_absolute_difference_as_percent_of_the_mean_size": 20.7, "mean_absolute_difference_in_changes_between_members_as_percent_of_their_mean_size": 25.6}}}, {"quantity": "the solution energy in the middle, against the dopants' and the host's own compounds, in eV for each atom of the first-named dopant", "methods_and_checks": ["Single points, in VASP unless another code is named, on r²SCAN+rVV10 structures that the learned potential PET-MAD searched, at 0 K with static nuclei. One-shot HSE06 is HSE06's energy and levels on r²SCAN+rVV10's orbitals, without self-consistency. Each member is in the lowest form that was found to keep its phase and its dopants' depth, and their sites in those needn't be alike. r²SCAN+rVV10's segregation energies, against 4 estimated from annealed surfaces (Y in ZrO2 and Al2O3, Ca in MgO and Mg in Al2O3): 143% off on average (our mark is 50%), and 3 are too large in size; 4 of 4 have the right sign. This missed our marks. Their trends across dopants, and the solution energies, are unchecked. A search with twice the effort, from another seed, found a lower form, by over 0.05 eV a cell, in 3 of 35 of the dopants' depths that keep their phase. The largest gain was 1.05 eV a cell, or 70% of their mean solution energy."], "members": [{"member": "HfO2", "note": "Its record lists doubts. Its top is the polarisation's negative face.", "r²SCAN+rVV10": 0.532, "r²SCAN": 0.498, "PBEsol": 0.457, "LDA": 0.407, "one-shot HSE06": 0.383}, {"member": "ZrO2", "note": "Its top is the polarisation's negative face.", "r²SCAN+rVV10": 0.41, "r²SCAN": 0.378, "PBEsol": 0.316, "LDA": 0.294, "one-shot HSE06": 0.255}, {"member": "Hf0.5Zr0.5O2", "note": "Its top is the polarisation's negative face.", "r²SCAN+rVV10": 0.518, "r²SCAN": 0.513, "PBEsol": 0.463, "LDA": 0.434, "one-shot HSE06": 0.427}], "agreement": {"margin": 0.03, "all methods": {"on_each_member's_sign": {"agree": 3, "disagree": 0}, "on_each_pair's_order": {"agree": 2, "disagree": 0, "too_close_to_tell": 1}}, "r²SCAN against r²SCAN+rVV10": {"on_each_member's_sign": {"agree": 3, "disagree": 0}, "on_each_pair's_order": {"agree": 2, "disagree": 0, "too_close_to_tell": 1}, "mean_difference": -0.0237, "mean_absolute_difference_as_percent_of_the_mean_size": 4.9, "mean_absolute_difference_in_changes_between_members_as_percent_of_their_mean_size": 23.8}, "PBEsol against r²SCAN+rVV10": {"on_each_member's_sign": {"agree": 3, "disagree": 0}, "on_each_pair's_order": {"agree": 2, "disagree": 0, "too_close_to_tell": 1}, "mean_difference": -0.0747, "mean_absolute_difference_as_percent_of_the_mean_size": 15.3, "mean_absolute_difference_in_changes_between_members_as_percent_of_their_mean_size": 32.0}, "LDA against r²SCAN+rVV10": {"on_each_member's_sign": {"agree": 3, "disagree": 0}, "on_each_pair's_order": {"agree": 2, "disagree": 0, "too_close_to_tell": 1}, "mean_difference": -0.108, "mean_absolute_difference_as_percent_of_the_mean_size": 22.3, "mean_absolute_difference_in_changes_between_members_as_percent_of_their_mean_size": 33.6}, "one-shot HSE06 against r²SCAN+rVV10": {"on_each_member's_sign": {"agree": 3, "disagree": 0}, "on_each_pair's_order": {"agree": 2, "disagree": 0, "too_close_to_tell": 1}, "mean_difference": -0.132, "mean_absolute_difference_as_percent_of_the_mean_size": 27.1, "mean_absolute_difference_in_changes_between_members_as_percent_of_their_mean_size": 52.5}}}, {"quantity": "the solution energy in the top layer, against the dopants' and the host's own compounds, in eV for each atom of the first-named dopant", "methods_and_checks": ["Single points, in VASP unless another code is named, on r²SCAN+rVV10 structures that the learned potential PET-MAD searched, at 0 K with static nuclei. One-shot HSE06 is HSE06's energy and levels on r²SCAN+rVV10's orbitals, without self-consistency. Each member is in the lowest form that was found to keep its phase and its dopants' depth, and their sites in those needn't be alike. r²SCAN+rVV10's segregation energies, against 4 estimated from annealed surfaces (Y in ZrO2 and Al2O3, Ca in MgO and Mg in Al2O3): 143% off on average (our mark is 50%), and 3 are too large in size; 4 of 4 have the right sign. This missed our marks. Their trends across dopants, and the solution energies, are unchecked. A search with twice the effort, from another seed, found a lower form, by over 0.05 eV a cell, in 3 of 35 of the dopants' depths that keep their phase. The largest gain was 1.05 eV a cell, or 70% of their mean solution energy."], "members": [{"member": "HfO2", "note": "Its record lists doubts. Its top is the polarisation's negative face.", "r²SCAN+rVV10": -0.543, "r²SCAN": -0.511, "PBEsol": -0.464, "LDA": -0.559, "one-shot HSE06": -0.48}, {"member": "ZrO2", "note": "Its top is the polarisation's negative face.", "r²SCAN+rVV10": -0.278, "r²SCAN": -0.264, "PBEsol": -0.28, "LDA": -0.354, "one-shot HSE06": -0.3}, {"member": "Hf0.5Zr0.5O2", "note": "Its top is the polarisation's negative face.", "r²SCAN+rVV10": -0.488, "r²SCAN": -0.457, "PBEsol": -0.451, "LDA": -0.542, "one-shot HSE06": -0.459}], "agreement": {"margin": 0.03, "all methods": {"on_each_member's_sign": {"agree": 3, "disagree": 0}, "on_each_pair's_order": {"agree": 2, "disagree": 0, "too_close_to_tell": 1}}, "r²SCAN against r²SCAN+rVV10": {"on_each_member's_sign": {"agree": 3, "disagree": 0}, "on_each_pair's_order": {"agree": 3, "disagree": 0}, "mean_difference": 0.0257, "mean_absolute_difference_as_percent_of_the_mean_size": 5.9, "mean_absolute_difference_in_changes_between_members_as_percent_of_their_mean_size": 6.8}, "PBEsol against r²SCAN+rVV10": {"on_each_member's_sign": {"agree": 3, "disagree": 0}, "on_each_pair's_order": {"agree": 2, "disagree": 0, "too_close_to_tell": 1}, "mean_difference": 0.038, "mean_absolute_difference_as_percent_of_the_mean_size": 9.0, "mean_absolute_difference_in_changes_between_members_as_percent_of_their_mean_size": 30.6}, "LDA against r²SCAN+rVV10": {"on_each_member's_sign": {"agree": 3, "disagree": 0}, "on_each_pair's_order": {"agree": 2, "disagree": 0, "too_close_to_tell": 1}, "mean_difference": -0.0487, "mean_absolute_difference_as_percent_of_the_mean_size": 11.2, "mean_absolute_difference_in_changes_between_members_as_percent_of_their_mean_size": 22.6}, "one-shot HSE06 against r²SCAN+rVV10": {"on_each_member's_sign": {"agree": 3, "disagree": 0}, "on_each_pair's_order": {"agree": 2, "disagree": 0, "too_close_to_tell": 1}, "mean_difference": 0.0233, "mean_absolute_difference_as_percent_of_the_mean_size": 8.7, "mean_absolute_difference_in_changes_between_members_as_percent_of_their_mean_size": 32.1}}}, {"quantity": "the change in the top's vacuum level over the bottom's, with the dopants in the top layer, in eV", "methods_and_checks": ["Single points, in VASP unless another code is named, on r²SCAN+rVV10 structures that the learned potential PET-MAD searched, at 0 K with static nuclei. One-shot HSE06 is HSE06's energy and levels on r²SCAN+rVV10's orbitals, without self-consistency. Each member is in the lowest form that was found to keep its phase and its dopants' depth, and their sites in those needn't be alike. It hasn't been checked against measurements. A search with twice the effort, from another seed, found a lower form, by over 0.05 eV a cell, in 3 of 35 of the dopants' depths that keep their phase. The largest gain was 1.05 eV a cell, or 70% of their mean solution energy. With hydrogen on the faces, the levels depend on which of several nearly tied arrangements is lowest. In 33 of our first 94 watered films with several forms, those within 0.1 eV of each other differed by over 0.5 eV in the vacuum's step, and by up to 1.9 eV, or 30% of an ionisation energy. A doped film often has several nearly tied forms, and which is lowest can change the vacuum's step by 1 eV, or as much as its whole size."], "members": [{"member": "HfO2", "note": "Its record lists doubts. Its top is the polarisation's negative face.", "r²SCAN+rVV10": 0.54, "r²SCAN": 0.54, "PBEsol": 0.53, "LDA": 0.53}, {"member": "ZrO2", "note": "Its top is the polarisation's negative face.", "r²SCAN+rVV10": 0.57, "r²SCAN": 0.57, "PBEsol": 0.56, "LDA": 0.57}, {"member": "Hf0.5Zr0.5O2", "note": "Its top is the polarisation's negative face.", "r²SCAN+rVV10": 0.53, "r²SCAN": 0.53, "PBEsol": 0.52, "LDA": 0.52}], "agreement": {"margin": 0.05, "all methods": {"on_each_member's_sign": {"agree": 3, "disagree": 0}, "on_each_pair's_order": {"agree": 0, "disagree": 0, "too_close_to_tell": 3}}, "r²SCAN against r²SCAN+rVV10": {"on_each_member's_sign": {"agree": 3, "disagree": 0}, "on_each_pair's_order": {"agree": 0, "disagree": 0, "too_close_to_tell": 3}, "mean_difference": 0.0, "mean_absolute_difference_as_percent_of_the_mean_size": 0.0, "mean_absolute_difference_in_changes_between_members_as_percent_of_their_mean_size": null}, "PBEsol against r²SCAN+rVV10": {"on_each_member's_sign": {"agree": 3, "disagree": 0}, "on_each_pair's_order": {"agree": 0, "disagree": 0, "too_close_to_tell": 3}, "mean_difference": -0.01, "mean_absolute_difference_as_percent_of_the_mean_size": 1.8, "mean_absolute_difference_in_changes_between_members_as_percent_of_their_mean_size": null}, "LDA against r²SCAN+rVV10": {"on_each_member's_sign": {"agree": 3, "disagree": 0}, "on_each_pair's_order": {"agree": 0, "disagree": 0, "too_close_to_tell": 3}, "mean_difference": -0.00667, "mean_absolute_difference_as_percent_of_the_mean_size": 1.2, "mean_absolute_difference_in_changes_between_members_as_percent_of_their_mean_size": null}}}]}